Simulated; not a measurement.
{"formula": "Ti2AlC", "space_group": "P6_3/mmc", "property": "the elastic constants, and the bulk, shear and Young's moduli", "method": {"name": "small strains, starting from the crystal as relaxed in revTPSS", "program": "VASP 6.6.1", "run_in": "revTPSS", "as_run": ["VASP strained the relaxed crystal, in revTPSS."], "in_general": "The cell is strained slightly along each independent direction, its atoms are relaxed, and the elastic constants are read from the stresses, in the ground state's own method and magnetic order. The moduli are Hill's means for a dense polycrystal at 0 K. They say how a perfect crystal gives at first, and nothing of when it yields or breaks. Our DFT code, VASP or ABINIT gives the forces and stresses, and our own scripts fit the constants to them. Outside our DFT code they also relax the atoms, and they correct VASP's stress for its cutoff."}, "notes": ["VASP strained the relaxed crystal, in revTPSS."], "values": {"bulk_modulus_in_GPa": 146, "shear_modulus_in_GPa": 122, "Young's_modulus_in_GPa": 286}, "structure": {"cell": {"a": 3.048, "c": 13.659}, "sites": [["Ti", "4f", "1/3", "2/3", 0.584], ["Al", "2c", "1/3", "2/3", 0.25], ["C", "2a", 0, 0, 0]], "relaxed_in": "revTPSS", "starting_structure": "a calculated one from the Materials Project"}, "notes_on_the_results": {"notes": ["Elastic constants in GPa (atoms relaxed under strains of about 2%, x along a and y in the plane of a and b): C₁₁ = 320, C₁₂ = 65.0, C₁₃ = 65.1, C₃₃ = 289, C₄₄ = 119.", "A polycrystal, by Hill's mean: bulk modulus 146 GPa, shear modulus 122 GPa, Young's modulus 286 GPa, Poisson's ratio 0.17."]}, "run_times": {"this_calculation": ["The learned potential PET-OMat, finite-difference Hessian to precondition DFT's relaxation, 4 runs (8 atoms): 11 to 13 s each on 4 vCPUs (AMD EPYC), summing to 49 s.", "VASP, revTPSS relaxation in a fixed cell for the elastic constants, 2 runs (8 atoms, 2,420 k-points, 3 steps): 5.3 to 6.0 min each on 16 vCPUs (AMD EPYC).", "VASP, revTPSS relaxation in a fixed cell for the elastic constants, 2 runs (8 atoms, 2,420 k-points, 3 steps): 17 to 43 min each on 32 vCPUs (AMD EPYC).", "Together these used 35 vCPU-hours."]}}